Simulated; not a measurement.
{"formula": "La2IrIn8", "space_group": "P4/mmm", "property": "optical response and colour of a metal", "method": {"name": "r²SCAN", "program": "dft", "known_error": "In our tests on 21 metals, its reflectance near 633 nm missed the measured one by 4 percentage points in the median, but by 19 to 28 in copper, TiN and AuAl₂, and in an earlier test by 38 in VN."}, "notes": ["The spectrum is that of independent particles, without local fields or spin–orbit coupling. The free electrons' damping isn't calculated, but taken as 0.1 eV. The transitions between bands are smeared by 0.1 eV, and their lifetimes, which would smooth peaks and dips, are left out.", "A reflectance is a flat surface's at normal incidence, and the colour is that of its mirror reflection in daylight. They and ε are means over polarisations. The film is free-standing and has that mean ε, and the sunlight is AM1.5G. The sphere is far smaller than the wavelength, and a value for a range is a mean over photon energy. The dip is the lowest clear local minimum from 390 to 750 nm, and its place is only rough.", "r²SCAN misplaces the f levels of La, so the transitions from or to them are unreliable.", "The lowest plasmon is taken as the first energy at which ε₁ rises through zero with an ε₂ under 2, or under 5 if that zero is sharp. The strongest peak of energy loss can lie far higher. Over 8 eV ε₁ often grazes zero, so the plasmon can be many eV wide, and another zero could have counted. Its energy hasn't been tested against measurement."], "structure": {"cell": {"a": 4.727, "c": 12.422}, "sites": [["La", "2g", 0, 0, 0.3046], ["Ir", "1a", 0, 0, 0], ["In", "2e", 0, 0.5, 0.5], ["In", "2h", 0.5, 0.5, 0.305], ["In", "4i", 0, 0.5, 0.1181]], "relaxed_in": "r²SCAN", "starting_structure": "a measured one from the Crystallography Open Database"}, "values": {"unscreened_plasma_energy_of_free_electrons_eV": 4.52, "least_unscreened_plasma_energy_over_polarisations_eV": 3.08, "polarisation_of_plasmon_and_onset": "across c", "lowest_plasmon_eV": 12.02, "interband_onset_eV": null, "reflectance_percent": {"450 nm": 59, "550 nm": 66, "633 nm": 65, "650 nm": 64}, "permittivity_at_633_nm": {"ε1": -7.5, "ε2": 26}, "dip_in_reflectance": {"wavelength_nm": 720, "reflectance_percent": 62}, "interband_ε2": {"0.5 eV": 56, "0.75 eV": 40, "1 eV": 38, "1.25 eV": 37, "1.5 eV": 29, "2 eV": 25, "3 eV": 9.2, "5 eV": 8.8}, "plasmonic_quality_−ε1/ε2_at_633_nm": 0.29, "colour_CIELAB": {"L*": 84, "a*": -2, "b*": 6, "C*": 6}, "sunlight_absorbed_by_an_opaque_piece_percent": 35, "daylight_through_a_10_nm_film_percent": 20, "width_of_hyperbolic_range_eV": 0.0, "absorption_of_a_small_sphere_in_water_um2_per_um3": {"400 to 700 nm": 18, "700 to 1350 nm": 4.4}, "mean_interband_ε2_from_800_to_2500_nm": 39}, "ground_state": {"method": "r²SCAN", "program": "dft", "energy_above_hull_meV_per_atom": 2, "magnetic_order": "none"}, "notes_on_the_results": {"notes": ["The free electrons' plasma energy is 4.52 eV (5.1 across c and 3.1 along c). The plasmon is given for light polarised across c, where the crystal conducts best. With the transitions between bands, the lowest plasmon lies at 12.02 eV, where that polarisation's ε₁ rises through zero and ε₂, with the free electrons' part, is 0.44.", "For light polarised across c, the ε₂ of the transitions between bands is already over 1 at 0.3 eV, the lowest energy that is looked at, so no onset is given. A clear window, in which it stays under 1 just above the plasmon, is looked for only where the plasmon lies under 5 eV.", "The absorption of a small sphere of it in water has no strong, clear peak between 0.5 and 5 eV, but rises to 62 μm² per μm³ by 5 eV. The sphere's plasmon needs ε₁ near −3.5 and a small ε₂.", "From 0.72 eV to 1.08 eV, ε₁ is negative for one polarisation and positive for another, and that is the widest of several such stretches. But to count as hyperbolic it has to be larger in size than ε₂ in both, and no such range is 0.05 eV wide. Within that stretch it comes nearest at 0.88 eV, where ε is −20 + 37i across c and 9.9 + 53i along c."]}, "run_times": {"this_property": ["r²SCAN single point with independent-particle optics (11 atoms, 256 k-points, 106 empty bands): 20 min on 4 vCPUs (AMD EPYC)."]}}